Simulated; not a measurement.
{"formula": "YBiO4", "space_group": "C2/c", "property": "band gap under pressure", "method": {"name": "r²SCAN, from cells of slightly less and more volume with the shape and atoms relaxed, at 0 K", "program": "dft", "known_error": "In our tests of r²SCAN on nine mostly stiff crystals without moments, the gap's dE/d ln V was on average 1.0 eV from the measured one and its dE/dP 7 meV per GPa, though a soft crystal's error per GPa can be many times that."}, "notes": ["The slopes leave out spin–orbit coupling, which can change them.", "The remaining notes are on the crystal's structure and ground state.", "The gap in r²SCAN is typically 20 to 30% too narrow, by our tests."], "values": {"gap_slope_with_pressure_meV_per_GPa": 17.4, "gap_slope_with_log_volume_eV": -2.4, "least_direct_gap_slope_with_log_volume_eV": -2.8, "hydrostatic_bulk_modulus_GPa": 138}, "structure": {"cell": {"a": 7.219, "b": 11.115, "c": 5.237, "beta": 131.11}, "sites": [["Y", "4e", 0, 0.1352, 0.25], ["Bi", "4e", 0, 0.6035, 0.25], ["O", "8f", 0.1757, 0.2823, 0.6693], ["O", "8f", 0.2467, 0.472, 0.2342]], "relaxed_in": "r²SCAN", "starting_structure": "a calculated one from the Open Quantum Materials Database"}, "ground_state": {"method": "r²SCAN", "program": "dft", "energy_above_hull_meV_per_atom": 0, "band_gap_eV": 1.23, "band_gap_with_spin_orbit_eV": 1.26, "magnetic_order": "none"}, "notes_on_the_results": {"notes": ["With 2% less and more volume (steps of 0.02 in ln V), and the shape and atoms relaxed, the pressure changes by +2.88 and −2.64 GPa, which is a bulk modulus of 138 GPa. Each 1% of volume changes a by 0.22%, b by 0.44% and c by 0.23%, and the angles too.", "The r²SCAN gap changes by +49 meV when squeezed and by −47 meV when stretched, so dE/d ln V is −2.40 eV and dE/dP is 17.4 meV per GPa.", "The least direct gap changes by +57 meV when squeezed and by −55 meV when stretched, so its dE/d ln V is −2.80 eV and its dE/dP is 20.3 meV per GPa."]}, "run_times": {"this_property": ["r²SCAN relaxation in a fixed cell, 9 runs (12 atoms, 245 k-points): from 13 s (3 steps) to 29 s (6 steps) on 16 vCPUs (AMD EPYC), summing to 3.3 min.", "r²SCAN single point with band energies, 3 runs (12 atoms, 60 k-points, bands at 45 k-points): 6 s each on 4 vCPUs (AMD EPYC), summing to 18 s.", "Together these used 54 vCPU-minutes."]}}